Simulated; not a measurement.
{"formula": "RbSrTaS4", "space_group": "P2_1/m", "property": "electric field gradients and quadrupole couplings", "method": {"name": "r²SCAN+rVV10", "program": "dft", "known_error": "In our tests on 74 crystals, 83 quadrupole couplings of various elements lay typically 10% from the measured ones, and within 25% four times in five, though small ones can be far off."}, "notes": ["The gradients are for atoms at rest. Vzz is the tensor's principal value of largest size. A coupling is the size of eQVzz/h, for the isotope's tabulated quadrupole moment Q (Stone, IAEA, INDC(NDS)-0833, 2021). A site's number counts its element's sites in the structure's order.", "Spin–orbit coupling is left out, which can move the gradients at and beside Ta. In our tests it moved some heavy elements' by next to nothing, and Bi's in Bi₂Se₃ by over half.", "The remaining notes are on the crystal's structure and ground state.", "The gap in r²SCAN+rVV10 is typically 20 to 30% too narrow, by our tests."], "caution": "Some of these results are doubtful; see the notes after them.", "structure": {"cell": {"a": 6.967, "b": 6.883, "c": 8.99, "beta": 107.9}, "sites": [["Rb", "2e", 0.2214, 0.25, 0.4338], ["Sr", "2e", 0.2697, 0.25, 0.9486], ["Ta", "2e", 0.7129, 0.25, 0.8144], ["S", "2e", 0.9048, 0.25, 0.0684], ["S", "2e", 0.9105, 0.25, 0.6554], ["S", "4f", 0.5008, 0.0073, 0.2284]], "relaxed_in": "r²SCAN+rVV10", "starting_structure": "a calculated one from the Alexandria database"}, "values": {"sites": {"Rb": {"Vzz_1e21_V_per_m2": 1.27, "asymmetry": 0.7, "Vzz_axis": "at 48° to its shortest bond (to S)", "isotope": "87Rb", "quadrupole_coupling_size_MHz": 4.11, "highest_NQR_line_MHz": 2.22}, "Sr": {"Vzz_1e21_V_per_m2": 3.98, "asymmetry": 0.47, "isotope": "87Sr", "quadrupole_coupling_size_MHz": 29.4, "highest_NQR_line_MHz": 4.81}, "Ta": {"Vzz_1e21_V_per_m2": -10.3, "asymmetry": 0.6, "isotope": "181Ta", "quadrupole_coupling_size_MHz": 786, "highest_NQR_line_MHz": 162}, "S1": {"Vzz_1e21_V_per_m2": -1.45, "asymmetry": 0.7, "isotope": "33S", "quadrupole_coupling_size_MHz": 2.43, "highest_NQR_line_MHz": 1.31}, "S2": {"Vzz_1e21_V_per_m2": 1.08, "asymmetry": 1.0, "isotope": "33S", "quadrupole_coupling_size_MHz": 1.81, "highest_NQR_line_MHz": 1.05}, "S3": {"Vzz_1e21_V_per_m2": -1.32, "asymmetry": 0.46, "isotope": "33S", "quadrupole_coupling_size_MHz": 2.22, "highest_NQR_line_MHz": 1.15}}}, "ground_state": {"method": "r²SCAN+rVV10", "program": "dft", "energy_above_hull_meV_per_atom": 0, "magnetic_order": "none"}, "notes_on_the_results": {"notes": ["Where the asymmetry is near 1, Vzz's sign and axis say little."]}, "run_times": {"this_property": ["r²SCAN+rVV10 single point with electric field gradients (14 atoms, 96 k-points): 13 s on 16 vCPUs (Intel Xeon)."]}}